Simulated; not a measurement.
{"formula": "Mg2MoRh3", "space_group": "P4/mmm", "property": "orbital make-up of the electronic states", "method": {"name": "r²SCAN, with Löwdin's projections of the states", "program": "our DFT code", "known_error": "In our tests on 61 crystals, our DFT code and VASP agreed within 0.05 eV on a centre and 1 point on a share nine times in ten, but another choice of orbitals often changes a share by 10 to 60% of itself, and typically moves a centre by 0.1 eV, or by 0.3 for an early metal's d and 0.7 for a metal's p."}, "notes": ["Our DFT code projects the states on free atoms' orbitals, made orthogonal by Löwdin's method, and our own script averages over energy, so counts and shares are approximate.", "A shell's centre is the mean energy of the middle 80% of its filled states, over all its element's atoms, and its marks are the means around their 10% and 90% points. Its count includes its share of the bonds, so a formally empty shell has one too.", "Energies are from the Fermi level, and states are counted down to −12 eV, or −17 for Mo 4d. A shell may have gaps between its marks, so its centre is a mean and needn't be a level. Weight in a distant band can pull a mark far out, and the centre too.", "Densities of states are of both spins, and are converged to about 5%, except beside narrow peaks and in dips. Those at the Fermi level are averaged over about 0.1 eV, so beside a steep edge they take in its tail.", "The rest of the states lies in shells that aren't named, such as most elements' outer s, or in no orbital, as between the atoms. Most metals' empty p shells aren't projected on, so their neighbours' counts and shares take in part of that weight."], "values": {"filled_shells": {"Mo 4d": {"electrons_per_atom": 5.1, "centre_eV": -2.82, "lower_mark_eV": -4.9, "upper_mark_eV": -0.4}, "Rh 4d": {"electrons_per_atom": 8.6, "centre_eV": -2.49, "lower_mark_eV": -4.4, "upper_mark_eV": -0.8}}, "states_at_the_fermi_level_per_eV_per_atom": 0.66, "mean_states_per_eV_per_atom_in_ranges_from_the_fermi_level": {"−1.5 to 0 eV": 1.02, "−0.3 to 0 eV": 0.69, "0 to 0.3 eV": 0.56, "0 to 1.5 eV": 0.54}, "shares_at_the_fermi_level_percent": {"Rh 4d": 50, "Mo 4d": 29, "the rest": 21}, "states_at_the_fermi_level_per_eV_per_atom_of_its_element": {"Mo 4d": 1.14, "Rh 4d": 0.66}}, "structure": {"cell": {"a": 2.934, "c": 10.194}, "sites": [["Mg", "2g", 0, 0, 0.3393], ["Mo", "1a", 0, 0, 0], ["Rh", "1d", 0.5, 0.5, 0.5], ["Rh", "2h", 0.5, 0.5, 0.168]], "relaxed_in": "r²SCAN", "starting_structure": "a calculated one from the Alexandria database"}, "ground_state": {"method": "r²SCAN", "program": "our DFT code", "energy_above_hull_meV_per_atom": 69, "magnetic_order": "none"}, "notes_on_the_results": {"notes": ["Within 1.5 eV of the Fermi level the density of states, per eV and atom and averaged over about 0.1 eV, is highest (1.40) at −0.85 eV. Within 1.5 eV of the Fermi level it is lowest (0.33) at +0.60 eV."]}, "run_times": {"this_property": ["Our DFT code, r²SCAN single point with density of states (6 atoms, 576 k-points, 3,388-point k-mesh for the density of states): 36 s on 4 vCPUs (AMD EPYC)."]}}